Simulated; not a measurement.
{"formula": "Sr2MnPt3Sn4", "space_group": "P-4m2", "property": "magnetic moments under pressure", "method": {"name": "r²SCAN, from cells of slightly less and more volume with the shape and atoms relaxed, at 0 K", "program": "dft", "known_error": "In our tests of r²SCAN on three strongly magnetic metals, the net moment's fall with pressure was within 12% of the measured one in two of them, but three times too small in YFe₂, and in 29 crystals whose d ln m/d ln V was 1 or more, another meta-GGA found no magnetic order in half, and typically differed by a factor of two in the rest."}, "notes": ["The values leave out spin–orbit coupling.", "The remaining notes are on the crystal's structure and ground state.", "r²SCAN can give a metal moments that are too large, or that the real one lacks, and can choose the wrong order."], "caution": "Some of these results are doubtful; see the notes after them.", "values": {"log_moment_slope_with_log_volume": 0.38, "hydrostatic_bulk_modulus_GPa": 85.2}, "structure": {"cell": {"a": 4.591, "c": 11.092}, "sites": [["Sr", "2g", 0, 0.5, 0.2479], ["Mn", "1a", 0, 0, 0], ["Pt", "1b", 0.5, 0.5, 0], ["Pt", "2g", 0, 0.5, 0.6259], ["Sn", "1c", 0.5, 0.5, 0.5], ["Sn", "1d", 0, 0, 0.5], ["Sn", "2g", 0, 0.5, 0.8673]], "relaxed_in": "r²SCAN", "starting_structure": "a calculated one from the Alexandria database"}, "ground_state": {"method": "r²SCAN", "program": "dft", "energy_above_hull_meV_per_atom": 53, "magnetic_order": "ferromagnetic", "kind_of_order_is_decided_in_this_method": false}, "notes_on_the_results": {"notes": ["With 2% less and more volume (steps of 0.02 in ln V), and the shape and atoms relaxed, in the same magnetic order, the pressure changes by +1.78 and −1.62 GPa, which is a bulk modulus of 85.2 GPa. Each 1% of volume changes a by 0.41% and c by 0.17%.", "The integral of the spin density's size, which is 0.49 μB per atom, changes by −0.77% when squeezed and by +0.73% when stretched, so d ln m/d ln V is 0.38. The net moment changes by −0.040 and +0.035 μB per formula unit.", "Its elastic constants didn't settle whether the structure is mechanically stable, and these results are for it with its symmetry kept.", "The remaining notes are on the crystal's structure and ground state.", "The magnetic order is undecided, since the lowest states are too close to rank with confidence."]}, "run_times": {"this_property": ["r²SCAN relaxation in a fixed cell, 5 runs (10 atoms, 384 k-points, spin-polarised): from 20 s (1 step) to 98 s (3 steps) on 16 vCPUs, summing to 3.8 min."]}}